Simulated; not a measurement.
{"formula": "BaLa2Te4", "space_group": "Cmcm", "property": "band gap", "method": {"name": "HSE06, without phonons or spin–orbit coupling, but for the values that name the coupling", "program": "dft", "known_error": "In our tests on 150 semiconductors to which it gave 1 to 4 eV, HSE06 missed the measured gap by 0.3 eV on average, and was up to about 1 eV too narrow in ionic ones."}, "notes": ["HSE06's band edges were sought on its k-mesh, at points where the ground state's bands lie at or near their edges, and where its own levels pointed to a narrower gap. So a place that symmetry doesn't fix is usually taken from those bands, and is only rough.", "The change that spin–orbit coupling makes to the gap is from HSE06 made self-consistent with it.", "In our tests on 16 gaps under 4 eV, HSE06 with the coupling was 0.2 eV narrower than measured on average, and it can be 1 eV narrower in an ionic crystal.", "Coordinates of k are in the reciprocal axes of the conventional cell."], "structure": {"cell": {"a": 4.644, "b": 15.161, "c": 15.645}, "sites": [["Ba", "4c", 0, 0.1117, 0.25], ["La", "8f", 0, 0.3654, 0.0671], ["Te", "4a", 0, 0, 0], ["Te", "4c", 0, 0.4468, 0.25], ["Te", "8f", 0, 0.2707, 0.6182]], "relaxed_in": "r²SCAN+rVV10", "starting_structure": "a calculated one from the Alexandria database"}, "values": {"band_gap_eV": 1.3, "gap_type": "indirect", "valence_top_at": "Γ", "conduction_bottom_at": "zone-boundary point k = (0, 1, 0)", "least_direct_gap_eV": 1.57, "least_direct_gap_at": "near k = (0, 0.82, 0)", "band_gap_with_spin_orbit_eV": 1.08, "least_direct_gap_with_spin_orbit_eV": 1.46}, "ground_state": {"method": "r²SCAN+rVV10", "program": "dft", "energy_above_hull_meV_per_atom": 46, "band_gap_eV": 1.07, "band_gap_with_spin_orbit_eV": 0.88, "magnetic_order": "none"}, "notes_on_the_results": {"notes": ["The remaining notes are on the crystal's structure and ground state.", "The crystal lies 46 meV per atom above another structure of this formula, one built by analogy in space group I-42d."]}, "run_times": {"this_property": ["HSE06 single point with band energies (14 atoms, 24 k-points, bands at 3 k-points): 23 s on 32 vCPUs (AMD EPYC).", "HSE06 single point with band energies (14 atoms, 12 k-points, bands at 1 k-point): 21 s on 16 vCPUs (AMD EPYC).", "HSE06+SOC single point with band energies (14 atoms, 12 k-points, bands at 1 k-point): 78 s on 32 vCPUs (AMD EPYC).", "Together these used 59 vCPU-minutes."]}}